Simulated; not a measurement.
{"formula": "I", "space_group": "Immm", "property": "Bader charges", "method": {"name": "r²SCAN+rVV10, with Bader's analysis of the density", "program": "our DFT code", "known_error": "In our tests on over 100 crystals, our DFT code's and VASP's mean charges of an element differed by 0.01 e in the median, and by about 0.3 e at most, in perchlorates, where our DFT code's match a calculation with all the electrons."}, "notes": ["A Bader charge is not an oxidation state: in a salt it's usually smaller, and in an alloy it also counts how the atoms share the space.", "Our own script averages the atoms' charges, and gives any maximum of the density on a bond between two like atoms of a non-metal or metalloid to those atoms.", "Electrons between the atoms, as in an electride, count as an atom's unless the density has a maximum there.", "The values leave out spin–orbit coupling."], "structure": {"cell": {"a": 2.941, "b": 3.754, "c": 7.285}, "sites": [["I", "2a", 0, 0, 0]], "relaxed_in": "r²SCAN+rVV10", "starting_structure": "a calculated one from the Materials Project"}, "values": {"mean_charges_e": {"I": 0.0}, "mean_basin_volumes_Å3": {"I": 40.2}}, "ground_state": {"method": "r²SCAN+rVV10", "program": "our DFT code", "energy_above_hull_meV_per_atom": 88, "magnetic_order": "none"}, "notes_on_the_results": {"notes": ["The remaining notes are on the crystal's structure and ground state.", "Another structure of this formula, in space group Cmce, made of separate I₂ molecules, lies 87 meV per atom below the crystal."]}, "run_times": {"this_property": ["Our DFT code, r²SCAN+rVV10 single point with Bader charges (1 atom, 5,488 k-points): 12 s on 4 vCPUs (AMD EPYC)."]}}